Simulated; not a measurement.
{"formula": "Ti2RhSn", "space_group": "P4/mmm", "property": "optical response and colour of a metal", "method": {"name": "r²SCAN", "program": "dft", "known_error": "In our tests on 21 metals, its reflectance near 633 nm missed the measured one by 4 percentage points in the median, but by 19 to 28 in copper, TiN and AuAl₂, and in an earlier test by 38 in VN."}, "notes": ["The spectrum is that of independent particles, without local fields or spin–orbit coupling. The free electrons' damping isn't calculated, but taken as 0.1 eV. The transitions between bands are smeared by 0.1 eV, and their lifetimes, which would smooth peaks and dips, are left out.", "A reflectance is a flat surface's at normal incidence, and the colour is that of its mirror reflection in daylight. They and ε are means over polarisations. The film is free-standing and has that mean ε, and the sunlight is AM1.5G. The sphere is far smaller than the wavelength, and a value for a range is a mean over photon energy. The dip is the lowest clear local minimum from 390 to 750 nm, and its place is only rough.", "These are the figures of the magnetic order that is given, and can change much with that order. The plasma energy and colour can be far off if the moments are false.", "The lowest plasmon is taken as the first energy at which ε₁ rises through zero with an ε₂ under 2, or under 5 if that zero is sharp. The strongest peak of energy loss can lie far higher. Over 8 eV ε₁ often grazes zero, so the plasmon can be many eV wide, and another zero could have counted. Its energy hasn't been tested against measurement.", "The remaining notes are on the crystal's structure and ground state.", "r²SCAN can give a metal moments that are too large, or that the real one lacks, and can choose the wrong order."], "values": {"unscreened_plasma_energy_of_free_electrons_eV": 3.76, "least_unscreened_plasma_energy_over_polarisations_eV": 2.44, "polarisation_of_plasmon_and_onset": "across c", "lowest_plasmon_eV": 16.49, "interband_onset_eV": null, "reflectance_percent": {"450 nm": 43, "550 nm": 54, "633 nm": 54, "650 nm": 54}, "permittivity_at_633_nm": {"ε1": -1.2, "ε2": 19}, "dip_in_reflectance": {"wavelength_nm": 440, "reflectance_percent": 43}, "interband_ε2": {"0.5 eV": 77, "0.75 eV": 56, "1 eV": 39, "1.25 eV": 28, "1.5 eV": 25, "2 eV": 19, "3 eV": 15, "5 eV": 11}, "plasmonic_quality_−ε1/ε2_at_633_nm": 0.06, "colour_CIELAB": {"L*": 78, "a*": 0, "b*": 9, "C*": 9}, "sunlight_absorbed_by_an_opaque_piece_percent": 41, "daylight_through_a_10_nm_film_percent": 27, "width_of_hyperbolic_range_eV": 0.0, "absorption_of_a_small_sphere_in_water_um2_per_um3": {"400 to 700 nm": 17, "700 to 1350 nm": 5.3}, "mean_interband_ε2_from_800_to_2500_nm": 42}, "structure": {"cell": {"a": 4.004, "c": 4.175}, "sites": [["Ti", "2e", 0, 0.5, 0.5], ["Rh", "1a", 0, 0, 0], ["Sn", "1c", 0.5, 0.5, 0]], "relaxed_in": "r²SCAN", "starting_structure": "a calculated one from the Alexandria database"}, "ground_state": {"method": "r²SCAN", "program": "dft", "energy_above_hull_meV_per_atom": 81, "magnetic_order": "antiferromagnetic"}, "notes_on_the_results": {"notes": ["The free electrons' plasma energy is 3.76 eV (4.3 across c and 2.4 along c). The plasmon is given for light polarised across c, where the crystal conducts best. That polarisation's ε₁ first rises through zero at 1.87 eV, but with an ε₂ of 18 that is too damped to count as a plasmon. The lowest zero that is sharp, or has little loss, is the plasmon at 16.49 eV.", "For light polarised across c, the ε₂ of the transitions between bands is already over 1 at 0.3 eV, the lowest energy that is looked at, so no onset is given. A clear window, in which it stays under 1 just above the plasmon, is looked for only where the plasmon lies under 5 eV.", "At 633 nm, by axis, ε is 0.99 + 19i across c and −5.6 + 20i along c. Depending on the polarisation, it reflects 52% across c and 60% along c, a contrast of 8 points.", "The absorption of a small sphere of it in water has no strong, clear peak between 0.5 and 5 eV, but rises to 44 μm² per μm³ by 5 eV. The sphere's plasmon needs ε₁ near −3.5 and a small ε₂.", "From 4.06 eV to 6.01 eV, ε₁ is negative for one polarisation and positive for another, and that is the widest of several such stretches. But to count as hyperbolic it has to be larger in size than ε₂ in both, and no such range is 0.05 eV wide. Within that stretch it comes nearest at 4.95 eV, where ε is −3.3 + 12i across c and 3.2 + 11i along c."]}, "run_times": {"this_property": ["r²SCAN single point with independent-particle optics (8 atoms, 1,728 k-points, 128 bands, k·p interpolation between the k-points, spin-polarised): 93 s on 16 vCPUs (AMD EPYC)."]}}